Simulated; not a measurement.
{"film": "amorphous InGaZnO₄ of low density (4.75 g/cm³)", "defect": "one added H", "method": "Plane-wave PAW DFT in VASP 6.6.1, with the potentials In_d, Ga_d_GW, Zn, O and H, at 450 eV, in a periodic amorphous cell of about 72 metal atoms, made self-consistent at the one k-point (¼, ¼, ¼). Each run begins with a rough one in PBEsol, which in a charged cell gives a BRMIX warning, as it starts from neutral atoms. Every run is a single point at a structure that r²SCAN relaxed in our DFT code, in a cell that a learned potential had quenched. A defect's structure is a minimum from a search about one site. It needn't be the lowest there, nor its charge the stable one. The cell has one defect for about 100 O, and a uniform background cancels any charge. Its O are matched to the perfect film's by the least movement, which also names any vacant site, and a distance from the defect is from the nearest of that site and its H. r²SCAN and LAK are meta-GGAs, and HSE06 is a screened hybrid. A shift is a core electron's binding energy, as XPS sees it, less its element's mean in the perfect cell. An initial-state shift has no hole, and is that of the depth of r²SCAN's 1s level, for the metals too. A shift with the hole comes from the cost in total energy of taking an electron from one atom's O 1s, In 3d, Ga 2p or Zn 2p shell and out of the cell, while the valence electrons relax, without spin, and the atoms and the other core electrons are held. That cost less the 1s level's depth is set against its mean over eight O, or two atoms of that metal, drawn at random from the perfect cell, and the difference is added to the initial-state shift. A defect's cell is aligned with the perfect one on the levels of the half of the atoms that lie furthest from the defect. The atoms described are any hydroxyl's O, the nearest metal to any H on metal and, where electrons are trapped, the nearby metal or pair of metals whose spheres gain most s electrons in r²SCAN. Beside an H, those must also match the metals that hold the electrons in our DFT code. If that leaves no O or no metal, the most changed one is added, which is that within 4 Å whose 1s level the defect moves most, up or down. In, Ga and Zn count as bonded to O within 2.65, 2.35 and 2.5 Å, and to H within 2.45, 2.2 and 2.25, and H to O within 1.3.", "film's_making": "The film is modelled by 8 cubic, periodic and stoichiometric cells of 168 atoms, with no surface and no hydrogen of their own. A learned potential cooled each from a melt, at 10 K/ps from 1,900 to 700 K, in a swollen box that it then released, which left it less dense, with wider voids. r²SCAN relaxed the cells to zero pressure, though a cube keeps a shear stress of about 1 GPa, and aged them: it put a vacancy (neutral, and +2) or a proton at each O, or a hydride beside each metal atom, relaxed, undid that and relaxed again, and kept any form that was over 0.04 eV lower with no O–O or metal–metal bond. A wider search can still find lower ones. A sputtered or ALD film isn't made so, and its structure may differ.", "known_errors": "An initial-state shift can have the wrong sign beside a defect: in our first 450 or so defects, r²SCAN's hole added 0.4 to 1.0 eV at a hydroxyl, and took 0.3 to 1.0 eV from a metal with trapped electrons, 0.2 ± 0.1 from a hydride's metal and 0.1 ± 0.2 from an O beside a vacancy. Beside a charged defect that was alone, with no free carriers, the shifts would be roughly 0.2 eV higher for each positive charge and lower for each negative one, which can be 100% of them, and that isn't added. The few drawn atoms leave the zero of the shifts with a hole unsure by about 0.04 eV, or 8% of a shift of 0.5 eV. In five defects' cells, a cutoff of 600 eV or four k-points moved r²SCAN's shifts by at most 0.01 eV, or 2% of their mean size. Between gases, such shifts were within about 5% of those of PySCF with all electrons, though each metal had only two or three gases. No larger cell was tried, and no second code has repeated a film.", "lab_check": "Against hydroxyls' measured O 1s shifts in eight crystalline hydroxides and oxyhydroxides, r²SCAN's were 14% (0.16 eV) off on average, mostly too small, which passes our bar of 25%. LAK's and HSE06's were 12% off. In amorphous InGaZnO₄, ZnGa₂O₄ and ZnAl₂O₄, seven separations of O 1s from a metal's line, less the same in that metal's own oxide, were 92% (0.23 eV) off in r²SCAN, which misses that bar, though the sources themselves scatter by 0.1 to 0.3 eV. The shifts of metal–metal bonds in GaSe and InSe had the right sign and were 33% too small, but are too few for a test. No shift at a vacancy or a hydride was checked.", "series": "XPS shifts: added H atoms in amorphous InGaZnO₄ of low density (4.75 g/cm³)", "cell": {"name": "cell 7, site 149, from a later search", "atoms_with_no_defect": "In24 Ga24 Zn24 O96", "side_Å": 13.74, "film's_density_g/cm³": 4.75}, "charge": "+1", "hydrogen_is": "a hydroxyl", "atoms_within_4_Å_of_the_defect_or_described_below,_by_their_numbers_in_this_cell,_xyz_in_Å": "H 168: 0.00 0.00 0.00; O 153: 0.09 -0.73 -0.63; O 111: 1.09 -0.79 1.89; Ga 29: 1.26 -2.00 0.48; Zn 70: 1.46 -0.01 -2.13; O 88: -0.56 2.61 0.44; O 149: -2.63 0.59 -0.34; In 15: -1.99 -0.85 -1.67; O 113: 1.92 1.62 -1.32; Ga 28: -2.12 2.32 -0.52; Zn 53: 0.89 3.09 -0.63; Zn 57: -3.01 0.04 1.43; O 83: 0.05 -3.12 1.54; O 133: 3.20 -1.60 0.20; O 109: 0.58 -1.07 -3.42; In 6: -0.30 -1.67 3.22; O 128: -2.35 -2.67 -0.78; O 150: 1.54 -3.20 -0.91; In 21: 1.78 0.63 3.16; O 161: -2.32 -1.55 2.43; Zn 69: -1.91 -3.02 1.07; O 156: -1.94 0.40 -3.27; O 121: -2.54 1.52 2.57; O 75: -0.11 0.36 3.97", "about_this_form": ["The film doesn't go back once this defect is undone, so its changes include a lasting rearrangement."], "atoms": [{"line": "O 1s of atom 153", "is": "a hydroxyl's O", "neighbours_(and_how_many_O_each_metal_has)": "Ga at 2.05 Å (5 O), Zn at 2.15 Å (4 O), In at 2.33 Å (5 O); H at 0.972 Å", "from_the_defect_Å": 0.97, "in_the_perfect_film": "Zn at 1.99 Å (4 O), In at 2.03 Å (5 O), In at 2.08 Å (5 O)", "moved_from_there_Å": 4.15, "initial-state_shift_in_r²SCAN_eV": 0.93, "of_which_the_change_from_the_perfect_film_eV": 1.58, "shift_with_the_hole_eV": {"r²SCAN": 1.5, "LAK": 1.61, "HSE06": 1.52}}, {"line": "Zn 2p of atom 53", "is": "the most changed metal within 4 Å", "neighbours": "O at 1.86, 1.93 and 1.96 Å; nearest metal In at 2.98 Å", "from_the_defect_Å": 3.28, "in_the_perfect_film": "O at 1.91, 1.91, 1.99 and 2.07 Å; nearest metal In at 2.89 Å", "moved_from_there_Å": 0.56, "initial-state_shift_in_r²SCAN_eV": 0.67, "of_which_the_change_from_the_perfect_film_eV": 1.17, "shift_with_the_hole_eV": {"r²SCAN": 0.56, "LAK": 0.56, "HSE06": 0.62}}], "other_atoms_within_4_Å": {"columns": "the atom (and its neighbours), its distance from the defect in Å, its initial-state shift in r²SCAN, and the change in that from the perfect film, in eV", "rows": ["O 111 (In2Ga) 2.32 -0.32 -0.01", "Ga 29 (5 O, was 4 O) 2.41 -0.04 -0.40", "Zn 70 (4 O, was 3 O) 2.58 0.01 -0.80", "O 88 (InGaZn, was InGaZn2) 2.70 0.07 0.40", "O 149 (InGaZn) 2.72 0.17 -0.20", "In 15 (5 O, was 4 O) 2.73 0.26 -0.17", "O 113 (InZn2) 2.84 -0.30 0.01", "Ga 28 (4 O) 3.18 0.02 0.37", "Zn 57 (4 O) 3.33 -0.24 -0.08", "O 83 (In2GaZn) 3.48 -0.16 -0.11", "O 133 (Ga2Zn) 3.58 -0.04 -0.28", "O 109 (In2Zn) 3.63 -0.62 -0.28", "In 6 (6 O) 3.64 0.16 0.09", "O 128 (InZn3) 3.64 0.61 -0.15", "O 150 (InGaZn) 3.67 -0.35 -0.33", "In 21 (4 O, was 5 O) 3.68 0.75 1.14", "O 161 (In2Zn2) 3.70 0.28 -0.01", "Zn 69 (4 O) 3.73 -0.10 -0.21", "O 156 (In3Ga) 3.82 -0.30 0.00", "O 121 (InGaZn) 3.92 -0.22 0.01", "O 75 (In2Ga) 3.99 -0.06 0.31"]}, "initial-state_shifts_in_r²SCAN_of_the_cell's_95_O_other_than_a_hydroxyl's": {"mean_change_from_the_perfect_film_of_the_13_within_4_Å_eV": -0.05, "greatest_eV": {"here": 1.01, "at_the_same_sites_in_the_perfect_film": 0.76}, "number_over_+0.8_eV": {"here": 1, "at_the_same_sites_in_the_perfect_film": 0}}, "rough_addition_to_the_shifts_beside_the_defect_if_it_were_alone,_with_no_background_or_free_carriers,_as_a_point_charge_in_the_film's_calculated_static_permittivity_eV": 0.31, "mean_seconds_for_one_hole_on_16_vCPUs,_with_the_last_two_starting_from_r²SCAN's_orbitals": {"the start in PBEsol": 288, "r²SCAN": 338, "LAK": 376, "HSE06": 2270}, "run_times": ["r²SCAN ground state, with core levels and field gradients, in VASP, 2 runs (168 to 169 atoms): 931 to 1,108 s each on 16 vCPUs (AMD EPYC).", "single points with a core hole in r²SCAN, then LAK, then HSE06, in VASP, 2 runs (169 atoms): 3,272 to 3,273 s each on 16 vCPUs (Intel Xeon).", "LAK ground state, with core levels and field gradients, in VASP (169 atoms): 661 s on 16 vCPUs (AMD EPYC).", "HSE06 ground state, with core levels and field gradients, in VASP (169 atoms): 2,670 s on 16 vCPUs (AMD EPYC)."]}